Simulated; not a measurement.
{"film": "amorphous Ga–Zn oxide (Ga:Zn = 1:1)", "defect": "an added O₂ molecule", "series": "O₂ molecules in amorphous Ga–Zn oxide (Ga:Zn = 1:1), from site to site", "method": "Plane-wave PAW DFT in our DFT code, at the one k-point (¼, ¼, ¼) and at the film's own fixed lattice. r²SCAN found the structures, with the middle of a smooth cutoff at 330 eV in the searches and then at 540 eV. HSE06, DD-PBE0 and HISS are single points at those structures, at 510 eV. DD-PBE0 has 1/ε∞ = 0.306 of exact exchange, by the film's calculated ε∞, and HISS is a double range-separated hybrid. An even number of electrons was relaxed without spin, and then tested for a lower magnetic state in r²SCAN, but not in the hybrids. \"HSE06, relaxed\" is no single point, but has each structure converged again in HSE06. At each charge DFT relaxed starting structures about the site. Where a first round of those gave a form of the wanted sort, with an even number of electrons, a learned potential proposed more. The lowest form of that sort was taken, which needn't be the lowest in the cell. Where hops were searched, it then settled, step by step, into any lower minimum that it reaches with its charge kept, either over less than 0.2 eV or, if that minimum is no hop away, by a way no higher than its lowest hop. The film wasn't annealed about it. The two added O stay bonded: as a molecule at 0, a superoxide at −1 and a peroxide at −2. Unlike other even forms, the molecule was relaxed with spin, as a triplet, and has to keep at least 1.4 of its spin of 2 on its own atoms. Two separate added O may lie lower, and so may the charge −4, as two oxide ions. The first starts lay within about 3.5 Å of the chosen O, and were followed wherever they relaxed to. No dispersion correction was added, which would lower a molecule's energy in the film. Its turning and rattling are treated as harmonic vibrations, which is crude in a wide void. A formation energy has the Fermi level at the same method's conduction edge, counts O from ½O₂ at rest, and has Kumagai and Oba's correction for a charge's images. A level (q/q′) is the Fermi level at which those charges' lowest forms tie. Unless they say otherwise, levels are counted from the same method's conduction edge in the perfect cell, with its atoms at rest, so a positive one is in the band. The valence edge is that cell's highest filled level, and a level under it means that the holes would rather be in the band. Two charges' forms may lie at different places, and what is calculated from both then includes the energy of that move. The edges are from a 2×2×2 mesh through Γ. Electrons that spread over more than a quarter of the atoms are the band's, and give no value. Atoms' charges and spins, lengths and harmonic wavenumbers are r²SCAN's, the last with all but the defect's own atoms held. A free energy adds the ideal gases, those atoms' modes and an O₂'s spin states, less the chosen O's three modes for each O of the film that those atoms include or replace, and no other change in the film's vibrations or edges. To see whether the glass itself had relaxed, each of r²SCAN's forms was undone and relaxed, which can miss a gain. A form one hop away wasn't, and may include one. It's the end of a hop that was recorded, and others may end lower. In, Ga and Zn count as bonded to O, F or N within 2.65, 2.35 and 2.5 Å, and to Cl within 0.35 more. Two anions are bonded within 2.1 Å, or 2.3 with Cl. A metal's count of O leaves out an added O₂. Its bond to O is broken or made if it passes that length by 0.15 Å on both sides. Coordinates are in Å from the middle of the defect's anions, or from the O that has most of a lone hole, as are a form's distances to the chosen site and to other forms. The film's change leaves out any atom that is added or taken out, with its bonds.", "film's_making": "The film is modelled by 8 cubic, periodic and stoichiometric cells of 162 atoms, with no surface and no hydrogen of their own. A learned potential cooled each from a melt, at 10 K/ps from 1,900 to 700 K, at no pressure. r²SCAN relaxed the cells to zero pressure, though a cube keeps a shear stress of about 1 GPa, and aged them: it put a vacancy (neutral, and +2) or a proton at each O, or a hydride beside each metal atom, relaxed, undid that and relaxed again, and kept any form that was over 0.04 eV lower with no O–O or metal–metal bond. A wider search can still find lower ones. A sputtered or ALD film isn't made so, and its structure may differ.", "known_errors": "At 30 sites of ten such defects in three compositions, r²SCAN's search was repeated with up to twice the starts and other random shakes. Of their 55 forms, 51 kept their energy within 0.05 eV. The other four differed by 0.3 to 0.5 eV (20 to 35% of r²SCAN's mean gap), two each way, so a search can miss a lower form. In cells four times as large, relaxed again in r²SCAN at the lower cutoff and with no new search, 55 formation energies moved by 0.13 eV, and 39 levels by 0.12 (root mean squares; both about 9% of that gap). Those of charged added O, of two holes and of two trapped electrons moved by up to 0.5. At the same structures, 16 r²SCAN levels differed in VASP by 0.04 eV, and 47 formation energies by 0.08 (root mean squares; 3 and 6% of that gap). From each method's conduction edge, 27 two-electron levels of added O, and of N, F or Cl in an O's place, lay on average 0.60 eV higher in r²SCAN than in the RPA with G₀W₀'s edge, and 0.42 higher in HSE06 (20 and 14% of G₀W₀'s gap). DD-PBE0's and HISS's differed from the RPA's by 2 and 4% of it (root mean squares).", "lab_check": "No energy or level of this defect in an amorphous film was compared with a measurement, so those and their trends with composition are unchecked. We found no sound measured energy of a peroxide of In, Ga or Zn. In crystals, the enthalpies of making Li₂O₂, SrO₂ and BaO₂ from their metals' oxides and O₂ were compared with measured ones, at 298 K and with r²SCAN's harmonic modes. HSE06's were too high by 0.29 eV for each added O (a root mean square; 49% of their size), which misses our bar of 0.2 eV, DD-PBE0's by 49%, HISS's by 41% and r²SCAN's by 27%. HSE06's changes between metals were off by 17% of the measured changes, within our bar of 50%. HSE06's gap of amorphous InGaZnO₄ is 21% under measured ones, and DD-PBE0's and HISS's are 8 to 9% over.", "cell": {"atoms": "Ga36 Zn36 O90", "side_Å": 12.53, "film's_density_g/cm³": 5.17}, "site": "cell 2, site 75, an O that was chosen beside its cell's widest void", "cell's_gap_eV": {"r²SCAN": 1.89, "HSE06": 3.14, "DD-PBE0": 4.41, "HISS": 4.07, "HSE06, relaxed": 3.17}, "calculated_static_permittivity_in_the_correction": 10.8, "charges": [{"charge": "0", "starting_structures": "28, of which 2 shared their charge with a band, or had another spin on the molecule", "it_is": "a triplet O₂ molecule", "bonds": ["O–O at 1.218 Å"], "its_anions": [{"atom": "O", "its_metals_(and_how_many_O_each_has)": "Zn at 2.33 Å (4 O)", "Bader_charge_e": -0.12, "spin": 0.85}, {"atom": "O", "its_metals_(and_how_many_O_each_has)": "none", "Bader_charge_e": -0.05, "spin": 0.9}], "from_the_chosen_site_Å": 2.7, "film's_change": {"furthest_move": "Zn by 0.40 Å", "bonds_broken": "1 Zn–O", "bonds_made": "1 Zn–O"}, "its_own_atoms'_wavenumbers_cm⁻¹": [1474, 251, 167, 139, 119, 95], "formation_energy_eV": {"r²SCAN": 0.27, "HSE06": 0.79, "DD-PBE0": 0.77, "HISS": 0.74, "HSE06, relaxed": 0.76}, "to_add_for_a_free_energy_eV": {"against": "0.2 bar of O₂", "100 °C": 0.62, "250 °C": 0.85}}, {"charge": "−1", "starting_structures": "14", "it_is": "a superoxide ion", "bonds": ["O–O at 1.326 Å"], "its_anions": [{"atom": "O", "its_metals_(and_how_many_O_each_has)": "Zn at 2.09 Å (3 O), Zn at 2.09 Å (3 O)", "Bader_charge_e": -0.47, "spin": 0.38}, {"atom": "O", "its_metals_(and_how_many_O_each_has)": "Zn at 2.09 Å (4 O)", "Bader_charge_e": -0.34, "spin": 0.51}], "from_the_chosen_site_Å": 2.69, "film's_change": {"furthest_move": "Zn by 0.33 Å", "bonds_broken": "1 Zn–O"}, "atoms_within_3.5_Å_xyz": "O 0.64 -0.16 0.08; O -0.64 0.16 -0.08; Zn 0.61 -2.24 0.34; Zn 2.19 0.75 -0.98; Zn -1.52 2.04 -0.35; O -0.10 0.00 2.74; O 1.31 0.10 -2.61; O -1.25 -2.55 0.69; Zn -1.09 1.52 2.29; Zn -0.65 0.44 -2.89; Zn 1.85 -0.15 2.44; O -0.19 2.95 1.21; O -1.05 2.11 -2.18; O -2.75 1.33 1.05; O -2.05 -0.99 -2.35; O 2.01 -1.97 1.68; O 2.00 -2.55 -1.12; O 2.10 2.68 -0.58", "its_own_atoms'_wavenumbers_cm⁻¹": [1174, 394, 316, 253, 165, 129], "highest_filled_Kohn–Sham_level,_where_it's_over_the_valence_edge_and_lies_at_the_defect,_from_the_conduction_edge_eV": {"r²SCAN": -1.03, "HSE06": -2.39, "DD-PBE0": -3.7, "HISS": -3.45, "HSE06, relaxed": -2.28}, "formation_energy_eV": {"r²SCAN": -0.73, "HSE06": -0.6, "DD-PBE0": -1.2, "HISS": -1.24, "HSE06, relaxed": -0.63}, "of_which_the_images'_correction_in_r²SCAN_eV": 0.13, "to_add_for_a_free_energy_eV": {"against": "0.2 bar of O₂", "100 °C": 0.7}}, {"charge": "−2", "starting_structures": "40", "it_is": "a peroxide ion", "bonds": ["O–O at 1.495 Å"], "its_anions": [{"atom": "O", "its_metals_(and_how_many_O_each_has)": "Zn at 1.98 Å (3 O), Zn at 1.98 Å (3 O)", "Bader_charge_e": -0.71}, {"atom": "O", "its_metals_(and_how_many_O_each_has)": "Zn at 2.01 Å (3 O), Zn at 2.03 Å (4 O), Zn at 2.48 Å (3 O)", "Bader_charge_e": -0.72}], "from_the_chosen_site_Å": 2.74, "film's_change": {"furthest_move": "Zn by 1.30 Å", "move_over_0.5_Å": "3 Zn and 2 O", "bonds_broken": "4 Zn–O", "bonds_made": "2 Zn–O"}, "atoms_within_3.5_Å_xyz": "O 0.17 -0.67 -0.29; O -0.17 0.67 0.29; Zn 1.92 0.05 -0.90; Zn -1.94 1.13 -0.53; Zn 0.05 -2.07 1.10; Zn -0.99 0.86 2.14; O -0.09 -0.76 2.67; Zn -0.59 -0.34 -2.85; O 2.07 2.03 -0.59; O -1.50 1.23 -2.36; O 1.37 -0.45 -2.73; O -2.91 0.51 1.05; Zn 2.14 -0.66 2.26; O -0.05 2.64 1.83; Ga 1.66 2.51 1.12; O 3.37 -0.56 0.34; O -1.57 -2.98 0.82", "its_own_atoms'_wavenumbers_cm⁻¹": [857, 500, 405, 369, 288, 225], "highest_filled_Kohn–Sham_level,_where_it's_over_the_valence_edge_and_lies_at_the_defect,_from_the_conduction_edge_eV": {"r²SCAN": -0.75, "HSE06": -1.98, "DD-PBE0": -3.26, "HISS": -2.97, "HSE06, relaxed": -1.87}, "formation_energy_eV": {"r²SCAN": -1.32, "HSE06": -1.43, "DD-PBE0": -2.57, "HISS": -2.51, "HSE06, relaxed": -1.46}, "of_which_the_images'_correction_in_r²SCAN_eV": 0.51, "to_add_for_a_free_energy_eV": {"against": "0.2 bar of O₂", "100 °C": 0.77}}], "between_the_charges'_forms_in_r²SCAN_Å": {"0 and −1": 0.3, "0 and −2": 0.5, "−1 and −2": 0.6}, "levels_from_the_conduction_edge_eV": {"(0/−2)": {"r²SCAN": -0.79, "HSE06": -1.11, "DD-PBE0": -1.67, "HISS": -1.63, "HSE06, relaxed": -1.11}, "(0/−1)": {"r²SCAN": -0.99, "HSE06": -1.4, "DD-PBE0": -1.97, "HISS": -1.99, "HSE06, relaxed": -1.39}, "(−1/−2)": {"r²SCAN": -0.6, "HSE06": -0.82, "DD-PBE0": -1.37, "HISS": -1.27, "HSE06, relaxed": -0.83}}, "correlation_energy_U,_the_second_electron's_level_less_the_first's_eV": {"r²SCAN": 0.39, "HSE06": 0.58, "DD-PBE0": 0.6, "HISS": 0.71, "HSE06, relaxed": 0.56}, "stablest_of_these_charges_at_the_conduction_edge,_before_any_hop": {"r²SCAN": "−2", "HSE06": "−2", "DD-PBE0": "−2", "HISS": "−2", "HSE06, relaxed": "−2"}, "those_methods_agree_on_it": true, "notes": ["At charge −2, the film doesn't go back once the defect is undone, but in r²SCAN stays 0.16 eV over where it began."], "note_on_the_runs": "A run of rough relaxations has up to four, with the time of all and the steps of the longest.", "run_times": ["rough r²SCAN relaxations of a search, in our DFT code, 7 runs (164 atoms): 517 to 1,483 s each on 8 vCPUs (AMD EPYC, Intel Xeon).", "rough r²SCAN relaxations of a search, in our DFT code, 29 runs (162 to 164 atoms): 123 to 2,043 s each on 4 vCPUs (AMD EPYC, Intel Xeon).", "relaxations with a learned potential, and not DFT, 2 runs (164 atoms): 5 to 8 s each on one shared H100.", "r²SCAN relaxation and single point, in our DFT code (164 atoms): 1,220 s on 16 vCPUs (Intel Xeon).", "single points in HSE06, DD-PBE0, HISS, with the search for lower states, in our DFT code, 4 runs (162 to 164 atoms): 40 to 148 s each on one H100.", "HSE06 relaxation and single point, in our DFT code, 4 runs (162 to 164 atoms): 21 to 69 s each on one H100.", "r²SCAN force constants by finite differences, in our DFT code, 4 runs (162 to 164 atoms): 173 to 988 s each on 8 vCPUs (AMD EPYC, Intel Xeon).", "r²SCAN relaxation and single point, in our DFT code, 4 runs (162 to 164 atoms): 125 to 600 s each on 8 vCPUs (AMD EPYC, Intel Xeon).", "the molecule O₂ in each method, in our DFT code (2 atoms): 79 s on one H200.", "single points in r²SCAN, HSE06, DD-PBE0, HISS, with the search for lower states, in our DFT code (162 atoms): 104 s on one H100.", "single points in HSE06, with the search for lower states, in our DFT code (162 atoms): 36 s on one H100."]}